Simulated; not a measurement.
{"formula": "KNa2BN2", "space_group": "I4/mmm", "property": "electronic permittivity and Born charges", "method": {"name": "HSE06 perturbation theory, with the ions held, on the structure from r²SCAN", "program": "dft", "known_error": "In our tests of HSE06 on 19 crystals without moments, the electronic permittivity was typically 2% from the measured one, and at worst 35% too low."}, "notes": ["The indices and the reflectance, at normal incidence, hold well below the gap and above the vibrations, and the polarisability is by Clausius and Mossotti's relation. A single permittivity is a mean over directions, and the single index and the reflectance follow from the mean electronic permittivity. The principal indices are listed lowest first, and the birefringence is their spread.", "Tensors have x along a and y in the plane of a and b, and a Born tensor is that of the atom at its site's listed position, with a row for each direction of the field.", "The structure's stability wasn't tested in HSE06.", "The remaining notes are on the crystal's structure and ground state.", "The gap in r²SCAN is typically 20 to 30% too narrow, by our tests."], "structure": {"cell": {"a": 4.206, "c": 10.272}, "sites": [["K", "2a", 0, 0, 0], ["Na", "4d", 0, 0.5, 0.25], ["B", "2b", 0, 0, 0.5], ["N", "4e", 0, 0, 0.3691]], "relaxed_in": "r²SCAN", "starting_structure": "a calculated one from the Materials Project"}, "values": {"electronic_permittivity": 2.96, "refractive_index": 1.72, "principal_refractive_indices": [1.673, 1.673, 1.81], "birefringence": 0.137, "reflectance_below_the_gap": 0.07, "electronic_polarisability_Å3_per_formula_unit": 8.56, "electronic_permittivity_tensor": [[2.8, 0, 0], [0, 2.8, 0], [0, 0, 3.28]], "born_charges_e": [{"site": "K", "mean": 1.13, "tensor": [[1.23, 0, 0], [0, 1.23, 0], [0, 0, 0.92]]}, {"site": "Na", "mean": 0.99, "tensor": [[0.95, 0, 0], [0, 0.95, 0], [0, 0, 1.09]]}, {"site": "B", "mean": 0.74, "tensor": [[-0.32, 0, 0], [0, -0.32, 0], [0, 0, 2.86]]}, {"site": "N", "mean": -1.93, "tensor": [[-1.4, 0, 0], [0, -1.4, 0], [0, 0, -2.98]]}]}, "ground_state": {"method": "r²SCAN", "program": "dft", "energy_above_hull_meV_per_atom": 0, "magnetic_order": "none"}, "run_times": {"this_property": ["HSE06 single point (6 atoms, 75 k-points): 6 s on 16 vCPUs (AMD EPYC).", "HSE06 DFPT permittivity and Born charges with their ground state (6 atoms, 75 k-points, further k-points of its own for the field's response): 19 s on 16 vCPUs (AMD EPYC).", "Together these used 6.7 vCPU-minutes."]}}